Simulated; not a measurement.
{"formula": "RbRuF6", "space_group": "R-3m", "property": "altermagnetism and spin splitting", "method": {"name": "r²SCAN", "program": "dft", "known_error": "Its classing of a given order agreed with a second analysis for all 137 antiferromagnets in our tests, so it is as sure as the calculated order and structure."}, "notes": ["In the calculated order, spins are opposed in all of the Ru–Ru pairs at 5.12 Å and in none at 6.73 Å. The real crystal's pattern can be another.", "The remaining notes are on the crystal's structure and ground state.", "r²SCAN can choose the wrong magnetic order, or give one to a crystal that really has none."], "caution": "The crystal's structure or ground state is in some doubt; see the notes after the results.", "values": {"is_altermagnet": false, "largest_spin_moment_within_a_sphere_μB": 1.63}, "structure": {"cell": {"a": 7.708, "c": 7.566}, "sites": [["Rb", "3a", 0, 0, 0], ["Ru", "3b", 0, 0, 0.5], ["F", "18h", 0.113, 0.887, 0.6456]], "relaxed_in": "r²SCAN", "starting_structure": "a calculated one from the Materials Project"}, "ground_state": {"method": "r²SCAN", "program": "dft", "energy_above_hull_meV_per_atom": 0, "magnetic_order": "antiferromagnetic"}, "notes_on_the_results": {"notes": ["It isn't an altermagnet, since a translation takes one spin's atoms to the other's, which makes the two spins' bands the same at every k-point. None of the orders that were searched is one.", "The remaining notes are on the crystal's structure and ground state.", "Without a U, the gap in r²SCAN of a compound with moments on an open d shell can be several times too narrow.", "The ground state leaves out spin–orbit coupling, which is strong on Ru, and can change or remove the moments, and with them the order and any gap."]}}